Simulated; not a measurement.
{"formula": "Fe4Ir5Ga", "space_group": "P4/mmm", "property": "magnetic moments under pressure", "method": {"name": "r²SCAN, from cells of slightly less and more volume with the shape and atoms relaxed, at 0 K", "program": "dft", "known_error": "In our tests of r²SCAN on three strongly magnetic metals, the net moment's fall with pressure was within 12% of the measured one in two of them, but three times too small in YFe₂, and in 29 crystals whose d ln m/d ln V was 1 or more, another meta-GGA found no magnetic order in half, and typically differed by a factor of two in the rest."}, "notes": ["The values leave out spin–orbit coupling.", "The remaining notes are on the crystal's structure and ground state.", "r²SCAN puts the magnetic metals Cr, Fe and Co too low in energy beside many of their compounds, so one that has been made can seem unstable, most of all where that element is among its competing phases.", "r²SCAN can give a metal moments that are too large, or that the real one lacks, and can choose the wrong order."], "caution": "The crystal's structure or ground state is in some doubt; see the notes after the results.", "values": {"log_moment_slope_with_log_volume": 0.43, "hydrostatic_bulk_modulus_GPa": 254}, "structure": {"cell": {"a": 2.998, "c": 14.997}, "sites": [["Fe", "2g", 0, 0, 0.0992], ["Fe", "2g", 0, 0, 0.2974], ["Ir", "1c", 0.5, 0.5, 0], ["Ir", "2h", 0.5, 0.5, 0.199], ["Ir", "2h", 0.5, 0.5, 0.4], ["Ga", "1b", 0, 0, 0.5]], "relaxed_in": "r²SCAN", "starting_structure": "a calculated one from the Alexandria database"}, "ground_state": {"method": "r²SCAN", "program": "dft", "energy_above_hull_meV_per_atom": 14, "magnetic_order": "antiferromagnetic"}, "notes_on_the_results": {"notes": ["With 2% less and more volume (steps of 0.02 in ln V), and the shape and atoms relaxed, in the same magnetic order, the pressure changes by +5.33 and −4.85 GPa, which is a bulk modulus of 254 GPa. Each 1% of volume changes a by 0.35% and c by 0.31%.", "The integral of the spin density's size, which is 1.48 μB per atom, changes by −0.89% when squeezed and by +0.85% when stretched, so d ln m/d ln V is 0.43.", "The remaining notes are on the crystal's structure and ground state.", "The crystal's relaxation moved far from the starting structure."]}, "run_times": {"this_property": ["r²SCAN relaxation in a fixed cell, 7 runs (20 atoms, 324 k-points, spin-polarised): from 39 s (1 step) to 1.9 min (4 steps) on 16 vCPUs (Intel Xeon), summing to 7.8 min."]}}